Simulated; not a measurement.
{"formula": "VTe2", "space_group": "C2/m", "property": "Bader charges", "method": {"name": "r²SCAN+rVV10, with Bader's analysis of the density", "program": "our DFT code", "known_error": "In our tests on over 100 crystals, our DFT code's and VASP's mean charges of an element differed by 0.01 e in the median, and by about 0.3 e at most, in perchlorates, where our DFT code's match a calculation with all the electrons."}, "notes": ["Sites are numbered by element in the order of the structure's list, and are given only where an element's atoms differ by 0.05 e or more.", "A Bader charge is not an oxidation state: in a salt it's usually smaller, and in an alloy it also counts how the atoms share the space.", "Our own script averages the atoms' charges, and gives any maximum of the density on a bond between two like atoms of a non-metal or metalloid to those atoms.", "Electrons between the atoms, as in an electride, count as an atom's unless the density has a maximum there.", "The values leave out spin–orbit coupling.", "The remaining notes are on the crystal's structure and ground state.", "A real form can lie above another if it is made at high pressure or temperature. DFT can also misrank two forms, as r²SCAN puts rutile above anatase, and hcp Co above bcc.", "r²SCAN+rVV10 can give a metal moments that are too large, or that the real one lacks, and can choose the wrong order.", "r²SCAN's large moments on V made several metals' volumes over 5% too large in our tests."], "caution": "The crystal's structure or ground state is in some doubt; see the notes after the results.", "structure": {"cell": {"a": 14.32, "b": 3.788, "c": 9.067, "beta": 108.32}, "sites": [["V", "2a", 0, 0, 0], ["V", "4i", 0.3516, 0, 0.6946], ["Te", "4i", 0.0158, 0, 0.3064], ["Te", "4i", 0.2956, 0, 0.3733], ["Te", "4i", 0.3583, 0, 0.9842]], "relaxed_in": "r²SCAN+rVV10", "starting_structure": "a calculated one from the Materials Project"}, "values": {"mean_charges_e": {"V": 1.12, "Te": -0.56}, "charges_of_unlike_sites_e": {"Te1": -0.58, "Te2": -0.5, "Te3": -0.6}, "mean_basin_volumes_Å3": {"V": 11.5, "Te": 33.2}}, "ground_state": {"method": "r²SCAN+rVV10", "program": "our DFT code", "energy_above_hull_meV_per_atom": 93, "magnetic_order": "ferromagnetic", "kind_of_order_is_decided_in_this_method": false}, "notes_on_the_results": {"notes": ["The remaining notes are on the crystal's structure and ground state.", "The crystal lies 93 meV per atom above another structure of this formula, one built by analogy with a form of MnTe₂, in space group Pa-3.", "The magnetic order is undecided, since the lowest states are too close to rank with confidence."]}, "run_times": {"this_property": ["Our DFT code, r²SCAN+rVV10 single point with Bader charges (9 atoms, 480 k-points, spin-polarised): 43 s on 16 vCPUs (AMD EPYC)."]}}